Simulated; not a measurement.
{"formula": "Ag2SnTeS2", "space_group": "Imm2", "property": "surface energy and band edges", "of": {"face": "(0 1 0)", "termination": "Ag, with S at 0.23 Å beneath it as cut"}, "method": {"name": "r²SCAN+rVV10 on a slab, with HSE06 for the band edges that are marked so", "program": "dft", "known_error": "In our tests on ten faces, ionisation energies were on average 0.4 eV off in HSE06 and 0.8 in r²SCAN, and up to 1.1 and 1.7 too low (MgO), and seven faces' affinities 0.3 and 0.4 eV off on average, and up to 0.9 and 1.2; the surface energy is untested."}, "notes": ["The cut breaks 7.7 Ag–S (2.53 Å) bonds per nm², for the two new faces together.", "The slab is bare and stoichiometric. A learned potential (PET-OMat) chose its cut and starting positions, from which r²SCAN+rVV10 relaxed it, with its middle held. A reconstruction may have been missed.", "The values leave out spin–orbit coupling.", "The remaining notes are on the crystal's structure and ground state.", "r²SCAN+rVV10 puts Cu's and Ag's filled d levels too high, so such a compound's gap is typically 0.6 to 1.1 eV too narrow, and can close."], "values": {"surface_energy_J_per_m2": 0.39, "ionisation_energy_eV": 5.31, "electron_affinity_eV": 4.96, "ionisation_energy_hse06_eV": 5.68, "electron_affinity_hse06_eV": 4.74, "gap_at_face_eV": 0.34, "tensile_surface_stress_averaged_over_directions_N_per_m": -0.4, "outer_atoms_move_out_from_slab_middle_A": {"Ag": -0.59}}, "structure": {"cell": {"a": 4.295, "b": 12.346, "c": 6.053}, "sites": [["Ag", "4d", 0, 0.3155, 0], ["Sn", "2a", 0, 0, 0.0825], ["Te", "2b", 0, 0.5, 0.284], ["S", "4d", 0, 0.1661, 0.286]], "relaxed_in": "r²SCAN+rVV10", "starting_structure": "a calculated one, made by putting other elements into a structure from the Materials Project or the Crystallography Open Database and relaxing it with the learned potential PET-OMat", "slab": {"atoms": 24, "thickness_A": 24.7, "surface_cell": {"a": 4.29, "b": 6.05, "gamma": 90.0}}}, "ground_state": {"method": "r²SCAN+rVV10", "program": "dft", "energy_above_hull_meV_per_atom": 67, "magnetic_order": "none"}, "run_times": {"this_property": ["The learned potential PET-OMat, first guess at the structure, which DFT may not use (6 atoms): 7 s on 4 vCPUs (Intel Xeon).", "The learned potential PET-OMat, screening and relaxations of candidate slabs, 5 runs (at most 128 atoms): from 23 s (1 face) to 2.5 min (14 faces) on 16 vCPUs, summing to 6.2 min.", "r²SCAN+rVV10 single point, 16 runs: from 18 s (12 atoms, 112 k-points) to 6.7 min (84 atoms, 32 k-points, cell with vacuum) on 16 vCPUs (AMD EPYC), summing to 29 min.", "r²SCAN+rVV10 single point, 8 runs: from 16 s (6 atoms, 160 k-points) to 47 s (18 atoms, 35 k-points, cell with vacuum) on 4 vCPUs (AMD EPYC), summing to 3.8 min.", "r²SCAN+rVV10 relaxation in a fixed cell, 3 runs (cell with vacuum): from 26 s (24 atoms, 24 k-points, 4 steps) to 89 s (48 atoms, 8 k-points, 7 steps) on 16 vCPUs (AMD EPYC), summing to 2.5 min.", "r²SCAN+rVV10 single point with band energies (24 atoms, 35 k-points, bands at 26 k-points, cell with vacuum): 50 s on 16 vCPUs (AMD EPYC).", "r²SCAN+rVV10 single point with band energies (6 atoms, 135 k-points, bands at 1 k-point): 9 s on 4 vCPUs (AMD EPYC).", "HSE06 single point with band energies (6 atoms, 135 k-points, bands at 4 k-points): 42 s on 16 vCPUs (Intel Xeon).", "HSE06 single point, 2 runs: 60 s (6 atoms, 135 k-points) and 2.9 min (18 atoms, 12 k-points, cell with vacuum) on 16 vCPUs.", "Together these used 12 vCPU-hours.", "These runs were for 7 cuts of its faces together."]}}